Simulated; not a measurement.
{"material": "amorphous Ge₃₀Sb₈Se₃₅Te₂₇", "family": "selector and phase-change alloys", "design": {"base": "Se", "second": "Ge", "second_percent": 30, "third": "Te", "third_percent": 27, "fourth": "Sb", "fourth_percent": 8}, "nominal_atomic_percent": {"Ge": 30.0, "Sb": 8.0, "Se": 35.0, "Te": 27.0}, "method": "One cell of this glass, which learned potentials quenched from the melt and DFT then relaxed. One cell's values scatter about the glass's. The melts were cooled under a load, which was chosen to bring six trial glasses near their measured densities. So fast a quench leaves more disorder than a real glass has, and the composition may really crystallise or unmix. VASP then calculated the cells in r²SCAN+rVV10 at one k-point, without spin. A cell counts as relaxed if no force is over 0.15 eV/Å. A learned potential proposes how the ions follow a strain or a field, and directions in which it slides are pinned. That can leave one cell's modulus a fifth too high. The moduli are Voigt's averages, an upper bound. Neighbours are counted within 0.4 Å of the sum of their covalent radii but not across four-membered rings, and their means are over the atoms. The mean bond length averages each kind of bond's median. The formation energy is from the elements' crystals and molecules, whose runs had their own cutoff and k-meshes, with no correction. The electrons' responses are plain r²SCAN's. The spectrum is of independent electrons on a finer mesh, with the empty bands raised by HSE06's shift. Tauc's line is fitted where α is 100,000 to 400,000 per cm. The index is at 1550 nm, from that spectrum alone. The index leaves out the defects' absorption, below the Tauc gap or under 0.25 eV in r²SCAN. A nearly gapless cell's index can be a fifth from the others'.", "check_against_measurements": {"summary": "Against measurements on chalcogenide films and glasses, this method's mean error, and its root-mean-square error in a change, were: density 3% low and 4% (32 cases, and 1 with no value); Young's modulus 14% low and 20% (32 cases); index 7% high and 11% (18 cases); dielectric constant κ 4% high and 24% (8 cases, and 2 with no value); Tauc gap 22% low and 29% (27 cases). Over amorphous materials of all sorts, they were 1% high and 2% for 50 bond lengths, and 1% high and 13% for 53 coordination numbers. Between like materials the Tauc gap did no better than predicting no change. There were too few cases to judge dielectric constant κ. No formation energy or thermal conductivity was compared.", "properties": {"density": {"bar": "met", "least_change_taken_as_resolved": "10%"}, "Young's modulus": {"bar": "missed, with an error in a change of 20%, against a bar of 13% and 44% for predicting no change", "least_change_taken_as_resolved": "22%"}, "refractive index": {"bar": "missed, with an error in a change of 11%, against a bar of 3.5% and 22% for predicting no change", "least_change_taken_as_resolved": "13%"}, "mean bond length": {"bar": "missed, with an error in a change of 2.7% among films, against a bar of 2% and 22% for predicting no change", "least_change_taken_as_resolved": "4%"}, "mean coordination number": {"bar": "missed, with an error in a change of 13% (15% among films), against a bar of 10% and 69% for predicting no change", "least_change_taken_as_resolved": "17%"}}, "failed": {"Tauc gap, between like materials": "an error in a change of 29%, against a bar of 9% and 24% for predicting no change"}}, "atoms_in_the_cell": {"Ge": 30, "Sb": 8, "Se": 35, "Te": 27}, "density_g_per_cm3": 4.828, "youngs_modulus_gpa": 16.514, "mean_coordination": 2.7, "mean_bond_length_angstrom": 2.544, "formation_energy_ev_per_atom": -0.067, "static_dielectric_constant": 14.782, "refractive_index": 3.387, "tauc_gap_ev": 0.768, "bulk_modulus_gpa": 13.427, "shear_modulus_gpa": 6.376, "electronic_dielectric_constant": 9.857, "hse06_gap_between_levels_at_gamma_ev": 0.728, "failures": [], "structure_from_the_learned_potential": {"cubic_cell_side_angstrom": 14.6, "positions_angstrom": {"Ge": [[10.532, 7.652, 6.29], [8.023, 8.265, 10.741], [11.87, 11.987, 13.669], [10.684, 2.3, 1.658], [14.366, 11.953, 13.566], [9.035, 4.65, 12.412], [1.936, 5.193, 12.492], [4.085, 4.552, 9.007], [6.639, 11.398, 10.202], [4.699, 8.569, 8.936], [0.47, 0.191, 8.41], [1.893, 6.827, 6.909], [3.752, 5.312, 1.077], [6.019, 11.663, 2.315], [13.511, 7.478, 8.846], [11.554, 10.155, 8.621], [3.096, 3.487, 2.678], [10.573, 13.537, 0.477], [3.113, 4.953, 5.824], [13.794, 8.577, 12.74], [11.965, 2.014, 7.16], [3.728, 0.602, 2.087], [11.413, 4.397, 10.12], [5.92, 7.521, 3.169], [8.513, 2.278, 9.577], [2.522, 12.29, 0.591], [7.076, 14.1, 1.667], [11.125, 8.45, 1.253], [4.731, 10.17, 5.54], [13.487, 13.083, 10.45]], "Sb": [[7.452, 3.79, 1.515], [14.339, 5.247, 1.198], [13.022, 9.778, 4.608], [9.126, 3.922, 5.506], [12.542, 14.515, 4.134], [8.65, 13.399, 8.184], [3.319, 1.722, 11.876], [3.365, 8.882, 14.53]], "Se": [[5.251, 0.433, 0.289], [10.699, 0.505, 5.839], [8.527, 1.545, 2.574], [8.815, 4.743, 9.992], [11.454, 4.259, 6.569], [1.481, 4.363, 4.193], [14.496, 0.639, 10.693], [11.073, 7.538, 8.652], [7.71, 2.588, 7.236], [4.419, 10.863, 9.454], [5.788, 7.145, 10.416], [8.147, 10.846, 8.421], [12.422, 10.333, 2.175], [4.508, 9.499, 3.165], [13.98, 9.641, 8.125], [0.192, 11.265, 11.321], [3.595, 3.046, 7.066], [8.491, 6.41, 6.211], [4.008, 4.522, 13.441], [2.414, 7.84, 8.956], [5.57, 8.296, 6.73], [11.216, 1.109, 14.284], [13.511, 12.975, 8.077], [1.882, 6.776, 1.435], [11.283, 4.003, 12.568], [1.875, 1.896, 1.374], [13.477, 6.724, 11.08], [4.678, 2.027, 3.726], [12.908, 7.022, 0.004], [14.496, 5.7, 7.59], [2.438, 10.596, 6.128], [12.605, 2.268, 3.052], [1.07, 13.885, 14.127], [7.23, 10.214, 12.12], [0.14, 4.055, 13.552]], "Te": [[1.726, 3.707, 10.313], [8.631, 7.082, 13.146], [8.322, 8.337, 3.516], [8.215, 13.125, 14.102], [2.914, 12.96, 3.091], [6.932, 13.966, 10.328], [3.245, 13.663, 10.821], [5.423, 5.381, 4.608], [2.996, 14.258, 8.161], [7.348, 2.942, 13.448], [10.474, 10.295, 5.989], [4.549, 11.435, 13.787], [5.431, 2.636, 10.3], [8.129, 10.168, 1.427], [12.385, 7.043, 4.58], [14.523, 2.001, 6.658], [5.908, 6.774, 0.677], [11.23, 1.629, 9.583], [1.598, 8.51, 4.92], [10.988, 9.591, 13.328], [6.858, 11.67, 5.006], [11.103, 13.053, 11.431], [10.079, 4.827, 1.576], [2.077, 7.851, 12.216], [0.866, 10.232, 0.724], [6.86, 14.233, 6.028], [10.32, 13.165, 3.033]]}}, "structure_relaxed_by_dft": {"cubic_cell_side_angstrom": 14.767, "positions_angstrom": {"Ge": [[10.842, 7.733, 6.331], [8.232, 8.286, 10.835], [11.949, 12.375, 13.779], [10.582, 2.349, 1.713], [14.428, 12.178, 13.937], [9.209, 4.787, 12.548], [1.955, 5.227, 12.743], [4.088, 4.593, 9.334], [6.868, 11.425, 10.287], [4.883, 8.65, 9.019], [0.194, 14.727, 8.485], [2.055, 6.947, 6.964], [3.878, 5.314, 1.135], [6.031, 11.706, 2.292], [13.803, 7.565, 8.944], [11.943, 10.321, 8.635], [3.135, 3.526, 2.733], [10.542, 13.718, 0.501], [3.283, 5.071, 5.909], [14.042, 8.845, 12.889], [11.996, 2.064, 7.272], [3.674, 0.609, 2.072], [11.695, 4.383, 10.331], [6.192, 7.485, 3.232], [8.533, 2.557, 9.684], [2.6, 12.391, 0.44], [6.986, 14.242, 1.755], [11.407, 8.617, 1.254], [4.893, 10.12, 5.542], [13.227, 13.2, 10.607]], "Sb": [[7.325, 3.626, 1.394], [14.566, 5.487, 1.274], [13.289, 9.917, 4.591], [9.327, 4.023, 5.618], [12.516, 0.077, 4.161], [8.585, 13.592, 8.171], [3.328, 1.689, 12.04], [3.632, 8.937, 14.544]], "Se": [[5.261, 0.485, 0.311], [10.648, 0.716, 5.843], [8.527, 1.51, 2.688], [9.154, 4.981, 10.117], [11.617, 4.368, 6.763], [1.603, 4.461, 4.3], [14.373, 0.546, 10.721], [11.378, 7.614, 8.677], [7.797, 2.806, 7.35], [4.629, 10.942, 9.569], [5.941, 7.204, 10.513], [8.325, 10.998, 8.428], [12.783, 10.473, 2.162], [4.679, 9.417, 3.178], [14.316, 9.721, 8.191], [14.553, 11.446, 11.576], [3.728, 3.225, 7.268], [8.759, 6.578, 6.246], [4.078, 4.585, 13.597], [2.598, 7.933, 9.022], [5.762, 8.305, 6.808], [11.132, 1.154, 14.516], [13.151, 13.078, 8.193], [2.066, 6.871, 1.443], [11.446, 4.126, 12.792], [1.881, 2.004, 1.385], [13.548, 6.941, 11.203], [4.67, 2.007, 3.745], [13.145, 7.193, 14.752], [0.078, 5.791, 7.722], [2.616, 10.651, 6.122], [12.556, 2.415, 3.042], [1.241, 14.053, 14.097], [7.528, 10.268, 12.197], [0.179, 4.142, 13.87]], "Te": [[1.683, 3.685, 10.608], [8.781, 7.217, 13.294], [8.507, 8.558, 3.608], [8.157, 13.34, 14.342], [2.931, 13.087, 2.987], [7.038, 13.992, 10.487], [2.907, 13.835, 11.001], [5.614, 5.34, 4.67], [2.741, 14.163, 8.288], [7.447, 3.004, 13.398], [10.731, 10.367, 6.016], [4.708, 11.492, 13.919], [5.346, 2.359, 10.231], [8.245, 10.331, 1.48], [12.683, 7.154, 4.599], [14.546, 1.899, 6.804], [6.137, 6.643, 0.753], [11.162, 1.644, 9.665], [1.734, 8.592, 4.919], [11.21, 9.875, 13.56], [6.911, 11.778, 4.995], [10.846, 13.296, 11.576], [9.886, 4.861, 1.558], [1.994, 7.829, 12.38], [1.197, 10.181, 0.705], [6.536, 14.213, 6.173], [10.396, 13.271, 3.058]]}}, "run_times": ["melt and quench on a learned NEP in LAMMPS, and an anneal on PET-MAD-S 1.6, 6 runs (100 atoms): 1,046 to 1,083 s each on 4 vCPUs (AMD EPYC).", "r²SCAN+rVV10 relaxation in VASP, 6 runs (100 atoms): 507 to 1,237 s each on 16 vCPUs (AMD EPYC, Intel Xeon).", "r²SCAN response to a field in VASP, 4 runs (100 atoms): 1,063 to 3,052 s each on 16 vCPUs (AMD EPYC, Intel Xeon).", "r²SCAN+rVV10 force constants in VASP, 4 runs (100 atoms): 434 to 677 s each on 16 vCPUs (AMD EPYC, Intel Xeon).", "r²SCAN+rVV10 elastic constants in VASP, 6 runs (100 atoms): 702 to 1,998 s each on 16 vCPUs (AMD EPYC, Intel Xeon).", "HSE06 levels in VASP, 4 runs (100 atoms): 162 to 275 s each on 16 vCPUs (AMD EPYC, Intel Xeon).", "r²SCAN optical spectrum in VASP, 4 runs (100 atoms): 510 to 603 s each on 16 vCPUs (AMD EPYC, Intel Xeon)."]}